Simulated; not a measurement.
{"formula": "CePuN2", "space_group": "R-3m", "property": "band gap", "method": {"name": "HSE06, without phonons or spin–orbit coupling", "program": "dft", "known_error": "In our tests HSE06 left no gap in two magnets that are measured to have one of about 1 eV or more."}, "notes": ["The calculation keeps the crystal's symmetry, so it could miss a gap that needs orbitals or charges to order, or atoms to pair.", "The remaining notes are on the crystal's structure and ground state.", "r²SCAN leaves the 4f electron of trivalent Ce at the Fermi level, which can make an insulator a metal. A partly filled 4f shell has several states in r²SCAN, and a calculation can end in one that is up to 0.1 eV per atom above the lowest.", "A partly filled 5f shell has several states in r²SCAN, and a calculation can end in one that is up to 0.1 eV per atom above the lowest, with another gap and another ranking of the magnetic orders. In our tests, r²SCAN's volumes for metals with moments on plutonium ran from 6% too small to 10% too large.", "The ground state's moments on plutonium are the spins alone, without the orbital moments that spin–orbit coupling brings. The real moments on plutonium, and their order, may be quite different, and in many such metals they vanish.", "DFT can miss strong correlation in the 5f bands of plutonium, so the real states at the Fermi level may be quite different.", "r²SCAN can give a metal moments that are too large, or that the real one lacks, and can choose the wrong order."], "caution": "Some of these results are doubtful; see the notes after them.", "structure": {"cell": {"a": 3.542, "c": 17.345}, "sites": [["Ce", "3a", 0, 0, 0], ["Pu", "3b", 0, 0, 0.5], ["N", "6c", 0, 0, 0.2497]], "relaxed_in": "r²SCAN", "starting_structure": "a calculated one from the Alexandria database"}, "values": {"band_gap_eV": 0.0}, "ground_state": {"method": "r²SCAN", "program": "dft", "energy_above_hull_meV_per_atom": 0, "band_gap_eV": 0.0, "band_gap_with_spin_orbit_eV": 0.0, "magnetic_order": "antiferromagnetic"}, "notes_on_the_results": {"notes": ["HSE06's state is the lower of two that were found with the d or f orbitals filled differently, by 11 meV per atom.", "The remaining notes are on the crystal's structure and ground state.", "In its magnetic order, a distortion shifts atoms by up to 0.02 Å, which is averaged out in the structure that is given.", "Spin–orbit coupling takes the ground state's density of states at the Fermi level from 0.43 to 0.87 per eV per atom. So large a change may come from a sharp peak, and is then unreliable."]}, "run_times": {"this_property": ["HSE06 single point with band energies, 3 runs (8 atoms, 128 k-points, bands at 2 k-points, spin-polarised): 5.7 to 28 min each on 16 vCPUs (Intel Xeon), summing to 58 min.", "PBEsol+U single point, 4 runs (8 atoms, 16 k-points, spin-polarised): 12 to 29 s each on 4 vCPUs (Intel Xeon), summing to 89 s.", "PBEsol+U search for the lowest filling of the orbitals (8 atoms, 16 k-points, spin-polarised, light settings): 2.3 min on 4 vCPUs (Intel Xeon).", "HSE06 single point with band energies, with its SCF unconverged, 2 runs (8 atoms, 128 k-points, bands at 2 k-points, spin-polarised): 2.0 to 2.8 min each on 16 vCPUs (Intel Xeon).", "Together these used 17 vCPU-hours."]}}